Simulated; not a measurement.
{"formula": "SrPtH3", "space_group": "C2/c", "property": "Bader charges", "method": {"name": "r²SCAN, with Bader's analysis of the density", "program": "our DFT code", "known_error": "In our tests on over 100 crystals, our DFT code's and VASP's mean charges of an element differed by 0.01 e in the median, and by about 0.3 e at most, in perchlorates, where our DFT code's match a calculation with all the electrons."}, "notes": ["Sites are numbered by element in the order of the structure's list, and are given only where an element's atoms differ by 0.05 e or more.", "A Bader charge is not an oxidation state: in a salt it's usually smaller, and in an alloy it also counts how the atoms share the space.", "Our own script averages the atoms' charges, and gives any maximum of the density on a bond between two like atoms of a non-metal or metalloid to those atoms.", "The values leave out spin–orbit coupling.", "The remaining notes are on the crystal's structure and ground state.", "The gap in r²SCAN is typically 20 to 30% too narrow, by our tests."], "structure": {"cell": {"a": 7.914, "b": 10.247, "c": 6.866, "beta": 110.41}, "sites": [["Sr", "4e", 0, 0.0889, 0.25], ["Sr", "4e", 0, 0.6578, 0.25], ["Pt", "8f", 0.1814, 0.3692, 0.3035], ["H", "8f", 0.0948, 0.1217, 0.634], ["H", "8f", 0.1718, 0.2584, 0.123], ["H", "8f", 0.1802, 0.4734, 0.4841]], "relaxed_in": "r²SCAN", "starting_structure": "a calculated one from the Open Quantum Materials Database"}, "values": {"mean_charges_e": {"Sr": 1.53, "Pt": -0.41, "H": -0.38}, "charges_of_unlike_sites_e": {"H1": -0.41, "H2": -0.4, "H3": -0.31}, "mean_basin_volumes_Å3": {"Sr": 18.2, "Pt": 24.4, "H": 7.5}}, "ground_state": {"method": "r²SCAN", "program": "our DFT code", "energy_above_hull_meV_per_atom": 12, "magnetic_order": "none"}, "run_times": {"this_property": ["Our DFT code, r²SCAN single point with Bader charges (20 atoms, 144 k-points): 7 s on 16 vCPUs (AMD EPYC)."]}}